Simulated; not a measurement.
{"reaction": "NbF4(OEt) → NbF4 + OEt", "what": "Loss of OEt from ethoxotetrafluoroniobium as a radical, in the gas", "ligands": {"OEt": "ethoxo"}, "about": "Each species is calculated as one uncharged molecule in vacuum, in its lowest form found, whatever its form in a real solid, liquid or vapour. Molecules are chosen to fill series, and some have never been made.", "series": ["Loss of X from NbF4X as a radical, in the gas", "Loss of OEt from Nb(OEt)Z4 as a radical, in the gas"], "method": {"program": "The DFT code, in Gaussian basis sets, with all electrons and scalar relativity (X2C).", "structures": "Shapes, conformers and spins were searched with the learned potential OrbMol-v2. The lowest few of each spin were then relaxed in PBE0-D3(BJ), which also gave the harmonic vibrations. That used x2c-TZVPPall on C and H, and the energies' basis on other atoms.", "energies": "Single points on those structures, each with a search for lower electronic states, in x2c-TZVPPall (quadruple zeta from K on) with added diffuse functions, and with no counterpoise correction. Open shells are unrestricted, and so is a singlet where that lowers it. Each species has the spin that is lowest in ωB97M-V, which is the main method. ωB97M(2) is a double hybrid. Its second-order term can fail badly for a partly filled d shell, above all in the first row.", "CCSD(T)": "On restricted Hartree–Fock orbitals, in x2c-TZVPPall, plus MP2's change on going to x2c-QZVPPall with added diffuse functions. Hf to Hg instead have cc-pwCVTZ-PP and cc-pwCVQZ-PP, with core potentials. The valence is correlated, with any shells just under it, and the rest is frozen. It isn't extrapolated to a complete basis.", "thermal_terms": "An ideal gas at 1 bar, of rigid rotors with PBE0-D3(BJ)'s unscaled harmonic vibrations. The entropy of modes under about 100 cm⁻¹ is damped by Grimme's formula. Only one conformer counts, so entropies and free energies of floppy molecules are rough. All the methods share these terms, and the spin–orbit shift.", "charges_and_bond_orders": "Intrinsic charges and spin populations come from the DFT code's own form of intrinsic atomic orbitals, and bond orders are Wiberg–Mayer indices in similar orbitals.", "spin_orbit_coupling": "Its shift is that of self-consistent two-component PBE0, in a triple-zeta basis with spin–orbit core potentials on heavy atoms. A light degenerate radical has its first-order lowering instead, and a free F, Cl or Br atom has its hydride's shift plus that lowering (an atom's from the DFT code's built-in PBE atom)."}, "check_against_measurements": "This reaction counts as unchecked, as the check had too few cases like it. On 30 measured transition metals' bond enthalpies (nearly all to F, Cl or methyl, and none of them to Zr or Hf), ωB97M-V is off by a mean of 18 kJ/mol (4.8%), and passes the marks that were set beforehand.", "check_of_the_search": "Of 139 random reactions that were searched again, with 2.5 times the effort and other random starts, 0 of 263 species and 2 of 32 saddles came out over 4 kJ/mol lower. The largest fall in a barrier was 41 kJ/mol (13%). The reaction enthalpies moved by a mean of 0.1 kJ/mol (0.04%). That leaves out 1 whose repeat hadn't ended.", "products_less_reactants": {"enthalpy_at_298_K_kJ_per_mol": {"ωB97M-V": 371.8, "PBE0-D3(BJ)": 366.0, "r²SCAN-D4": 381.0, "ωB97M(2)": 389.0, "CCSD(T)": 392.6}, "agreement": "The 5 values agree on its sign. They span 27 kJ/mol, or 7% of ωB97M-V's.", "its_parts_kJ_per_mol": {"ωB97M-V electronic energy": 387.7, "spin–orbit shift": -0.3, "PBE0-D3(BJ) zero-point energy": -17.7, "heating to 298 K": 2.0}, "PBE0-D3(BJ)_entropy_at_298_K_J_per_mol_K": 175, "ωB97M-V_Gibbs_energy_at_1_bar_kJ_per_mol": {"298 K": 320, "500 K": 281, "700 K": 242}, "D3(BJ)_dispersion's_part_of_PBE0's_value_kJ_per_mol": 9.5}, "the_broken_bond_in_PBE0-D3(BJ)": {"ligand": "OEt", "distances_Å": {"Nb–O": 1.808}, "bond_order": 1.17, "relaxed_force_constant_N_per_m": 474, "ligand's_intrinsic_charge_e": -0.19, "ligand's_Bader_charge_e": -0.44, "electronic_energy_to_part_the_unrelaxed_fragments_kJ_per_mol": 479, "their_relaxation_afterwards_kJ_per_mol": {"the rest": -90, "the ligand": -8}}, "ceilings_on_the_rate": {"method": "A rough ceiling, as no path was searched: the equilibrium constant, times the rate at which the two products would rejoin if every collision of hard spheres 5 Å across did so, and at most kT/h. A barrier to rejoining, a change of spin or the need to line up makes the real rate lower, perhaps by powers of ten. It's the forward rate alone, in the high-pressure limit, so a small molecule at a reactor's pressure can be far slower, and a surface far faster. The rates aren't checked against measurements, and an error of 10 kJ/mol changes one 8-fold at 300 °C. The methods share their entropies, whose error can be tenfold too, and isn't in the spread.", "200 °C": {"log10_of_the_rate_per_s": {"ωB97M-V": -21.8, "PBE0-D3(BJ)": -21.2, "r²SCAN-D4": -22.8, "ωB97M(2)": -23.7, "CCSD(T)": -24.1}, "spread_across_methods_in_powers_of_ten": 2.9, "in_ωB97M-V": {"set_by": "the products' parting", "ΔH_kJ_per_mol": 371, "log10_of_the_prefactor_of_exp(−ΔH/RT)_per_s": 19.1}}, "300 °C": {"log10_of_the_rate_per_s": {"ωB97M-V": -14.6, "PBE0-D3(BJ)": -14.0, "r²SCAN-D4": -15.4, "ωB97M(2)": -16.1, "CCSD(T)": -16.5}, "spread_across_methods_in_powers_of_ten": 2.4, "in_ωB97M-V": {"set_by": "the products' parting", "ΔH_kJ_per_mol": 370, "log10_of_the_prefactor_of_exp(−ΔH/RT)_per_s": 19.2}}, "400 °C": {"log10_of_the_rate_per_s": {"ωB97M-V": -9.5, "PBE0-D3(BJ)": -9.0, "r²SCAN-D4": -10.2, "ωB97M(2)": -10.8, "CCSD(T)": -11.1}, "spread_across_methods_in_powers_of_ten": 2.1, "in_ωB97M-V": {"set_by": "the products' parting", "ΔH_kJ_per_mol": 369, "log10_of_the_prefactor_of_exp(−ΔH/RT)_per_s": 19.1}}}, "species": [{"species": "NbF4(OEt)", "name": "ethoxotetrafluoroniobium", "formula": "C2H5F4NbO", "spin": "singlet", "starts_relaxed": {"by the learned potential": 32, "by DFT, until clearly higher": 4}, "in_PBE0-D3(BJ)": {"bonds_to_the_centre": [{"ligand": "F", "count": 2, "distances_Å": {"Nb–F": 1.878}, "bond_order": 0.76, "relaxed_force_constant_N_per_m": 358, "ligand's_intrinsic_charge_e": -0.49}, {"ligand": "F", "count": 2, "distances_Å": {"Nb–F": 1.857}, "bond_order": 0.8, "relaxed_force_constant_N_per_m": 384, "ligand's_intrinsic_charge_e": -0.47}, {"ligand": "OEt", "count": 1, "distances_Å": {"Nb–O": 1.808}, "bond_order": 1.17, "relaxed_force_constant_N_per_m": 474, "ligand's_intrinsic_charge_e": -0.19}], "angles_degrees": {"F–Nb–F": [86, 87, 135, 162], "F–Nb–O": [98, 100, 112, 113]}, "centre's_charge_e": {"intrinsic": 2.1, "Bader": 3.06}, "dipole_moment_D": 4.67, "highest_filled_level_eV": -9.89, "orbital_gap_eV": 7.47, "zero_point_energy_kJ_per_mol": 208.4, "entropy_at_298_K_J_per_mol_K": 441, "strongest_harmonic_infrared_bands_[cm⁻¹,km/mol]": [[228, 30], [678, 323], [704, 419], [1164, 539], [3066, 32]], "atoms_Å": "Nb 0.000 0.000 0.000; F 0.094 -0.609 -1.774; F 0.495 0.494 1.737; F 0.999 1.453 -0.584; F 0.382 -1.748 0.495; C -3.109 1.054 -1.819; C -3.100 0.562 -0.395; O -1.772 0.356 0.063; H -4.140 1.192 -2.148; H -2.628 0.335 -2.483; H -2.591 2.010 -1.904; H -3.557 1.282 0.286; H -3.625 -0.390 -0.293"}}, {"species": "NbF4", "name": "niobium tetrafluoride", "formula": "F4Nb", "spin": "doublet", "⟨S²⟩_in_ωB97M-V": 0.751, "starts_relaxed": {"by the learned potential": 16, "by DFT, until clearly higher": 6}, "in_PBE0-D3(BJ)": {"bonds_to_the_centre": [{"ligand": "F", "count": 4, "distances_Å": {"Nb–F": 1.856}, "bond_order": 0.85, "relaxed_force_constant_N_per_m": 442, "ligand's_intrinsic_charge_e": -0.47}], "angles_degrees": {"F–Nb–F": [100, 130]}, "centre's_charge_e": {"intrinsic": 1.89, "Bader": 2.62}, "centre's_intrinsic_spin_population": 0.93, "dipole_moment_D": 0.0, "highest_filled_level_eV": -6.53, "orbital_gap_eV": 3.97, "zero_point_energy_kJ_per_mol": 21.6, "entropy_at_298_K_J_per_mol_K": 336, "strongest_harmonic_infrared_bands_[cm⁻¹,km/mol]": [[164, 59], [657, 118], [711, 485]], "atoms_Å": "Nb 0.000 0.000 0.000; F 0.040 1.350 -1.274; F -0.853 -0.076 1.647; F 1.773 0.017 0.551; F -0.960 -1.292 -0.924"}}, {"species": "OEt", "name": "ethoxyl radical", "formula": "C2H5O", "smiles": "CC[O]", "spin": "doublet", "⟨S²⟩_in_ωB97M-V": 0.754}], "run_times": ["search over shapes, conformers and spins, with the learned potential OrbMol-v2, 3 runs (5 to 13 atoms): 16 to 57 s each on 4 vCPUs (AMD EPYC).", "PBE0-D3(BJ) relaxations and vibrations, in the DFT code (13 atoms): 643 s on 8 vCPUs (AMD EPYC).", "single points in four functionals, with PBE0's charges and bond orders, in the DFT code (13 atoms): 114 s on 8 vCPUs (AMD EPYC).", "PBE0-D3(BJ) relaxations and vibrations, in the DFT code, 2 runs (5 to 8 atoms): 45 to 573 s each on 4 vCPUs (AMD EPYC).", "single points in four functionals, with PBE0's charges and bond orders, in the DFT code, 2 runs (5 to 8 atoms): 31 to 49 s each on 4 vCPUs (AMD EPYC).", "PBE0 single points without and with spin–orbit coupling, in the DFT code, 3 runs (5 to 13 atoms): 17 to 21 s each on 4 vCPUs (AMD EPYC).", "CCSD(T) in a triple-zeta basis, and MP2 in a quadruple-zeta one, in the DFT code (13 atoms): 281 s on 16 vCPUs (AMD EPYC).", "CCSD(T) in a triple-zeta basis, and MP2 in a quadruple-zeta one, in the DFT code, 2 runs (5 to 8 atoms): 27 to 115 s each on 8 vCPUs (AMD EPYC).", "PBE0-D3(BJ) single points of the two unrelaxed fragments, in the DFT code (5 atoms): 15 s on 4 vCPUs (AMD EPYC)."]}